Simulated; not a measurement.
{"material": "amorphous Ti₀.₈Ga₀.₂O₁.₉ on 4H-SiC", "family": "amorphous insulators on GaN and silicon carbide", "design": {"channel": "4H-SiC", "host": "Ti", "guest": "Ga", "share": 0.2, "nitrogen": 0}, "what": "one periodic stack of partly crystallised Ti₀.₈Ga₀.₂O₁.₉ and 4H-SiC(0001), with two interfaces", "formula": "Ga6Ti24C120H24O69Si120", "method": "Quenched from the melt with the learned potential PET-MAD, and partly relaxed in r²SCAN with the channel's inner planes held. The barriers use this stack's line-up, HSE06 edges for the channel, and dielectric-dependent PBE0 edges for the vibrating glass. The channel is two mirrored halves, whose backs are capped with hydrogen and face each other across a gap.", "check_against_measurements": {"summary": "Barriers for holes were compared with 18 photoemission values from three groups, mostly of simple oxides on GaN. A change of insulator within one group's values was 0.63 eV off, against 1.03 eV for predicting no change, but among the metal oxides alone it was hardly better than predicting no change. Barriers for electrons failed the same check (1.6 eV off, no better than no change), and oxynitrides, the interface's own dipole and the other properties are unchecked.", "properties": {"barrier for holes": {"bar": "missed, with an error in a change of 0.63 eV, where 0.5 was allowed and predicting no change gives 1.03", "least_change_taken_as_resolved": "0.65 eV"}}, "failed": {"barrier for electrons": "an error in a change of 1.63 eV, against a bar of 0.50 and 1.60 for predicting no change"}}, "known_limit": "Against 12 measured cases on GaN and SiC, ten of this method's conduction edges were within about 0.8 eV, as often high as low. MgO's was about 3 eV too low, and that of an oxide of Al and Ti 1.5 eV too high. So a change in the barrier for electrons between insulators was no better than predicting none.", "caveats": ["By our own rule, a cell is partly crystallised if its cations' strongest Bragg peak is over half a perfect crystal's. Glassy ones have 0.15 to 0.4 of it, and some lie between.", "The hybrid's gaps of these glasses can miss those of real films by about 2 eV either way. Silica's is 9.9 eV against a measured 8.9 (Afanas'ev and Stesmans, 2000), and MgO's barriers on GaN are 2.3 eV for holes and 0.1 for electrons, against a measured 1.2 and 2.8 (Supardan and colleagues, 2019)."], "quench_ps": 14.1, "partly_crystallised": true, "strongest_bragg_peak_of_the_cations": 0.658, "barriers_ev": {"electrons": 0.074, "holes": 1.622}, "r2scan_gap_at_one_k_point_ev": 2.157, "largest_force_left_ev_angstrom": 0.111, "structure_from_learned_potential": {"lattice_angstrom": [[9.228, 5.328, 0.0], [-9.228, 5.328, 0.0], [0.0, 0.0, 42.342]], "sites_fractional": [["Si", 0.0028, 0.5068, 0.6462], ["Si", 0.1664, 0.8386, 0.6443], ["Si", 0.0013, 0.002, 0.6477], ["Si", 0.1598, 0.3314, 0.6489], ["Si", 0.3308, 0.6744, 0.6476], ["Si", 0.3364, 0.1764, 0.6476], ["Si", 0.5044, 0.5083, 0.6487], ["Si", 0.6623, 0.8373, 0.6478], ["Si", 0.5009, 0.0053, 0.646], ["Si", 0.663, 0.3348, 0.6467], ["Si", 0.8346, 0.6733, 0.6471], ["Si", 0.8325, 0.1756, 0.6478], ["C", 0.1667, 0.6712, 0.6308], ["C", 0.3349, 0.0077, 0.6324], ["C", 0.1663, 0.1696, 0.6329], ["C", 0.3313, 0.5028, 0.6353], ["C", 0.4979, 0.8367, 0.6316], ["C", 0.5009, 0.3412, 0.6321], ["C", 0.6678, 0.6733, 0.6326], ["C", 0.8334, 0.0054, 0.6344], ["C", 0.6667, 0.1708, 0.6313], ["C", 0.8325, 0.5036, 0.6333], ["C", 0.9991, 0.8375, 0.6312], ["C", 0.9996, 0.3378, 0.6321], ["Si", 0.1669, 0.667, 0.5871], ["Si", 0.3339, 0.0018, 0.5877], ["Si", 0.1666, 0.1671, 0.5881], ["Si", 0.3328, 0.5002, 0.589], ["Si", 0.4995, 0.8336, 0.5876], ["Si", 0.5001, 0.3349, 0.5878], ["Si", 0.6667, 0.6677, 0.588], ["Si", 0.8332, 0.0009, 0.5886], ["Si", 0.6669, 0.1673, 0.5874], ["Si", 0.833, 0.5005, 0.5881], ["Si", 0.9994, 0.8341, 0.5873], ["Si", 0.9999, 0.3338, 0.5878], ["C", 0.1667, 0.5, 0.573], ["C", 0.3333, 0.8333, 0.573], ["C", 0.1667, 1.0, 0.573], ["C", 0.3333, 0.3333, 0.573], ["C", 0.5, 0.6667, 0.573], ["C", 0.5, 0.1667, 0.573], ["C", 0.6667, 0.5, 0.573], ["C", 0.8333, 0.8333, 0.573], ["C", 0.6667, 1.0, 0.573], ["C", 0.8333, 0.3333, 0.573], ["C", 0.0, 0.6667, 0.573], ["C", 0.0, 0.1667, 0.573], ["Si", 0.1667, 0.5, 0.5283], ["Si", 0.3333, 0.8333, 0.5283], ["Si", 0.1667, 1.0, 0.5283], ["Si", 0.3333, 0.3333, 0.5283], ["Si", 0.5, 0.6667, 0.5283], ["Si", 0.5, 0.1667, 0.5283], ["Si", 0.6667, 0.5, 0.5283], ["Si", 0.8333, 0.8333, 0.5283], ["Si", 0.6667, 1.0, 0.5283], ["Si", 0.8333, 0.3333, 0.5283], ["Si", 0.0, 0.6667, 0.5283], ["Si", 0.0, 0.1667, 0.5283], ["C", 0.1667, 0.6667, 0.5134], ["C", 0.3333, 0.0, 0.5134], ["C", 0.1667, 0.1667, 0.5134], ["C", 0.3333, 0.5, 0.5134], ["C", 0.5, 0.8333, 0.5134], ["C", 0.5, 0.3333, 0.5134], ["C", 0.6667, 0.6667, 0.5134], ["C", 0.8333, 0.0, 0.5134], ["C", 0.6667, 0.1667, 0.5134], ["C", 0.8333, 0.5, 0.5134], ["C", 0.0, 0.8333, 0.5134], ["C", 0.0, 0.3333, 0.5134], ["Si", 0.1667, 0.6667, 0.4688], ["Si", 0.3333, 0.0, 0.4688], ["Si", 0.1667, 0.1667, 0.4688], ["Si", 0.3333, 0.5, 0.4688], ["Si", 0.5, 0.8333, 0.4688], ["Si", 0.5, 0.3333, 0.4688], ["Si", 0.6667, 0.6667, 0.4688], ["Si", 0.8333, 0.0, 0.4688], ["Si", 0.6667, 0.1667, 0.4688], ["Si", 0.8333, 0.5, 0.4688], ["Si", 0.0, 0.8333, 0.4688], ["Si", 0.0, 0.3333, 0.4688], ["C", 1.0, 0.5, 0.4541], ["C", 0.1667, 0.8333, 0.4541], ["C", 0.0, 0.0, 0.4541], ["C", 0.1667, 0.3333, 0.4541], ["C", 0.3333, 0.6667, 0.4541], ["C", 0.3333, 0.1667, 0.4541], ["C", 0.5, 0.5, 0.4541], ["C", 0.6667, 0.8333, 0.4541], ["C", 0.5, 1.0, 0.4541], ["C", 0.6667, 0.3333, 0.4541], ["C", 0.8333, 0.6667, 0.4541], ["C", 0.8333, 0.1667, 0.4541], ["Si", 1.0, 0.5, 0.4094], ["Si", 0.1667, 0.8333, 0.4094], ["Si", 0.0, 0.0, 0.4094], ["Si", 0.1667, 0.3333, 0.4094], ["Si", 0.3333, 0.6667, 0.4094], ["Si", 0.3333, 0.1667, 0.4094], ["Si", 0.5, 0.5, 0.4094], ["Si", 0.6667, 0.8333, 0.4094], ["Si", 0.5, 1.0, 0.4094], ["Si", 0.6667, 0.3333, 0.4094], ["Si", 0.8333, 0.6667, 0.4094], ["Si", 0.8333, 0.1667, 0.4094], ["C", 0.1667, 0.6667, 0.3945], ["C", 0.3333, 0.0, 0.3945], ["C", 0.1667, 0.1667, 0.3945], ["C", 0.3333, 0.5, 0.3945], ["C", 0.5, 0.8333, 0.3945], ["C", 0.5, 0.3333, 0.3945], ["C", 0.6667, 0.6667, 0.3945], ["C", 0.8333, 0.0, 0.3945], ["C", 0.6667, 0.1667, 0.3945], ["C", 0.8333, 0.5, 0.3945], ["C", 0.0, 0.8333, 0.3945], ["C", 0.0, 0.3333, 0.3945], ["H", 0.1667, 0.6667, 0.3692], ["H", 0.3333, 0.0, 0.3692], ["H", 0.1667, 0.1667, 0.3692], ["H", 0.3333, 0.5, 0.3692], ["H", 0.5, 0.8333, 0.3692], ["H", 0.5, 0.3333, 0.3692], ["H", 0.6667, 0.6667, 0.3692], ["H", 0.8333, 0.0, 0.3692], ["H", 0.6667, 0.1667, 0.3692], ["H", 0.8333, 0.5, 0.3692], ["H", 0.0, 0.8333, 0.3692], ["H", 0.0, 0.3333, 0.3692], ["Si", 0.0077, 0.5028, 0.9995], ["Si", 0.1666, 0.8328, 0.999], ["Si", 0.0011, 0.0014, 0.0007], ["Si", 0.1661, 0.3312, 0.0005], ["Si", 0.3366, 0.6701, 0.0003], ["Si", 0.3326, 0.1692, 0.0], ["Si", 0.5028, 0.5004, 0.9991], ["Si", 0.666, 0.8307, 0.0003], ["Si", 0.501, 0.9993, 0.0009], ["Si", 0.6645, 0.3332, 0.0004], ["Si", 0.8323, 0.6669, 0.9997], ["Si", 0.8318, 0.1702, 0.0009], ["C", 0.1693, 0.6684, 0.0152], ["C", 0.3336, 0.0012, 0.0138], ["C", 0.1671, 0.1671, 0.0159], ["C", 0.3343, 0.5004, 0.0136], ["C", 0.5018, 0.8341, 0.0156], ["C", 0.4995, 0.3341, 0.0152], ["C", 0.6666, 0.6662, 0.0155], ["C", 0.8323, 0.001, 0.014], ["C", 0.6653, 0.1673, 0.0156], ["C", 0.8365, 0.5001, 0.0134], ["C", 0.0002, 0.8334, 0.0144], ["C", 0.001, 0.3343, 0.0152], ["Si", 0.1669, 0.6669, 0.0594], ["Si", 0.3332, 0.0002, 0.059], ["Si", 0.167, 0.1668, 0.0598], ["Si", 0.3337, 0.5001, 0.0589], ["Si", 0.5003, 0.8333, 0.0598], ["Si", 0.4997, 0.3336, 0.0595], ["Si", 0.6665, 0.6664, 0.0595], ["Si", 0.833, 0.0, 0.0592], ["Si", 0.6663, 0.1668, 0.0598], ["Si", 0.8341, 0.5001, 0.0588], ["Si", 0.0001, 0.8332, 0.0591], ["Si", 0.0002, 0.3337, 0.0596], ["C", 0.1667, 0.5, 0.0742], ["C", 0.3333, 0.8333, 0.0742], ["C", 0.1667, 1.0, 0.0742], ["C", 0.3333, 0.3333, 0.0742], ["C", 0.5, 0.6667, 0.0742], ["C", 0.5, 0.1667, 0.0742], ["C", 0.6667, 0.5, 0.0742], ["C", 0.8333, 0.8333, 0.0742], ["C", 0.6667, 1.0, 0.0742], ["C", 0.8333, 0.3333, 0.0742], ["C", 0.0, 0.6667, 0.0742], ["C", 0.0, 0.1667, 0.0742], ["Si", 0.1667, 0.5, 0.1189], ["Si", 0.3333, 0.8333, 0.1189], ["Si", 0.1667, 1.0, 0.1189], ["Si", 0.3333, 0.3333, 0.1189], ["Si", 0.5, 0.6667, 0.1189], ["Si", 0.5, 0.1667, 0.1189], ["Si", 0.6667, 0.5, 0.1189], ["Si", 0.8333, 0.8333, 0.1189], ["Si", 0.6667, 1.0, 0.1189], ["Si", 0.8333, 0.3333, 0.1189], ["Si", 0.0, 0.6667, 0.1189], ["Si", 0.0, 0.1667, 0.1189], ["C", 0.1667, 0.6667, 0.1338], ["C", 0.3333, 0.0, 0.1338], ["C", 0.1667, 0.1667, 0.1338], ["C", 0.3333, 0.5, 0.1338], ["C", 0.5, 0.8333, 0.1338], ["C", 0.5, 0.3333, 0.1338], ["C", 0.6667, 0.6667, 0.1338], ["C", 0.8333, 0.0, 0.1338], ["C", 0.6667, 0.1667, 0.1338], ["C", 0.8333, 0.5, 0.1338], ["C", 0.0, 0.8333, 0.1338], ["C", 0.0, 0.3333, 0.1338], ["Si", 0.1667, 0.6667, 0.1784], ["Si", 0.3333, 0.0, 0.1784], ["Si", 0.1667, 0.1667, 0.1784], ["Si", 0.3333, 0.5, 0.1784], ["Si", 0.5, 0.8333, 0.1784], ["Si", 0.5, 0.3333, 0.1784], ["Si", 0.6667, 0.6667, 0.1784], ["Si", 0.8333, 0.0, 0.1784], ["Si", 0.6667, 0.1667, 0.1784], ["Si", 0.8333, 0.5, 0.1784], ["Si", 0.0, 0.8333, 0.1784], ["Si", 0.0, 0.3333, 0.1784], ["C", 1.0, 0.5, 0.1931], ["C", 0.1667, 0.8333, 0.1931], ["C", 0.0, 0.0, 0.1931], ["C", 0.1667, 0.3333, 0.1931], ["C", 0.3333, 0.6667, 0.1931], ["C", 0.3333, 0.1667, 0.1931], ["C", 0.5, 0.5, 0.1931], ["C", 0.6667, 0.8333, 0.1931], ["C", 0.5, 1.0, 0.1931], ["C", 0.6667, 0.3333, 0.1931], ["C", 0.8333, 0.6667, 0.1931], ["C", 0.8333, 0.1667, 0.1931], ["Si", 1.0, 0.5, 0.2379], ["Si", 0.1667, 0.8333, 0.2379], ["Si", 0.0, 0.0, 0.2379], ["Si", 0.1667, 0.3333, 0.2379], ["Si", 0.3333, 0.6667, 0.2379], ["Si", 0.3333, 0.1667, 0.2379], ["Si", 0.5, 0.5, 0.2379], ["Si", 0.6667, 0.8333, 0.2379], ["Si", 0.5, 1.0, 0.2379], ["Si", 0.6667, 0.3333, 0.2379], ["Si", 0.8333, 0.6667, 0.2379], ["Si", 0.8333, 0.1667, 0.2379], ["C", 0.1667, 0.6667, 0.2528], ["C", 0.3333, 0.0, 0.2528], ["C", 0.1667, 0.1667, 0.2528], ["C", 0.3333, 0.5, 0.2528], ["C", 0.5, 0.8333, 0.2528], ["C", 0.5, 0.3333, 0.2528], ["C", 0.6667, 0.6667, 0.2528], ["C", 0.8333, 0.0, 0.2528], ["C", 0.6667, 0.1667, 0.2528], ["C", 0.8333, 0.5, 0.2528], ["C", 0.0, 0.8333, 0.2528], ["C", 0.0, 0.3333, 0.2528], ["H", 0.1667, 0.6667, 0.278], ["H", 0.3333, 0.0, 0.278], ["H", 0.1667, 0.1667, 0.278], ["H", 0.3333, 0.5, 0.278], ["H", 0.5, 0.8333, 0.278], ["H", 0.5, 0.3333, 0.278], ["H", 0.6667, 0.6667, 0.278], ["H", 0.8333, 0.0, 0.278], ["H", 0.6667, 0.1667, 0.278], ["H", 0.8333, 0.5, 0.278], ["H", 0.0, 0.8333, 0.278], ["H", 0.0, 0.3333, 0.278], ["O", 0.365, 0.7836, 0.9075], ["O", 0.5156, 0.4979, 0.9607], ["O", 0.0305, 0.8417, 0.851], ["O", 0.8019, 0.3211, 0.7364], ["O", 0.0053, 0.3729, 0.7986], ["O", 0.5135, 0.0108, 0.6846], ["O", 0.0395, 0.5056, 0.9604], ["O", 0.6168, 0.4402, 0.7433], ["O", 0.95, 0.0764, 0.8033], ["Ti", 0.2387, 0.8847, 0.7751], ["O", 0.0231, 0.5192, 0.6848], ["O", 0.0647, 0.6587, 0.9035], ["O", 0.726, 0.5927, 0.84], ["O", 0.5281, 0.5266, 0.6869], ["Ti", 0.3931, 0.647, 0.8811], ["Ti", 0.6827, 0.3617, 0.7735], ["Ti", 0.1978, 0.3131, 0.8732], ["O", 0.1653, 0.8215, 0.961], ["O", 0.554, 0.712, 0.9075], ["O", 0.6512, 0.8904, 0.791], ["O", 0.3472, 0.6911, 0.9616], ["O", 0.2025, 0.5057, 0.8937], ["O", 0.6535, 0.8147, 0.9614], ["O", 0.2278, 0.1389, 0.7403], ["O", 0.7801, 0.0939, 0.8515], ["Ti", 0.4535, 0.7292, 0.8015], ["O", 0.3846, 0.4648, 0.8581], ["O", 0.5538, 0.35, 0.8047], ["Ti", 0.538, 0.4847, 0.8282], ["O", 0.271, 0.6087, 0.7899], ["O", 0.0066, 0.9938, 0.6867], ["O", 0.1605, 0.8334, 0.6823], ["O", 0.0338, 0.3269, 0.8551], ["O", 0.4122, 0.9092, 0.7924], ["Ga", 0.5981, 0.0276, 0.7779], ["O", 0.1122, 0.7335, 0.7981], ["O", 0.3247, 0.1808, 0.9611], ["O", 0.8463, 0.69, 0.6855], ["Ti", 0.9727, 0.3589, 0.7164], ["Ti", 0.9183, 0.8168, 0.7189], ["O", 0.3035, 0.2904, 0.9087], ["Ti", 0.8855, 0.1972, 0.8179], ["O", 0.3782, 0.4135, 0.7376], ["O", 0.5232, 0.5995, 0.8], ["O", 0.6303, 0.0086, 0.7356], ["O", 0.6715, 0.0271, 0.9141], ["Ga", 0.6455, 0.1689, 0.9375], ["O", 0.7244, 0.2013, 0.7951], ["O", 0.5186, 0.1755, 0.7445], ["O", 0.8519, 0.5207, 0.788], ["Ti", 0.08, 0.546, 0.7838], ["O", 0.4901, 0.707, 0.741], ["O", 0.8446, 0.7736, 0.905], ["O", 0.4351, 0.7384, 0.8444], ["O", 0.6451, 0.3181, 0.962], ["Ti", 0.4993, 0.8373, 0.7131], ["O", 0.1583, 0.159, 0.8494], ["Ti", 0.6881, 0.6556, 0.931], ["O", 0.638, 0.833, 0.6861], ["O", 0.1247, 0.3037, 0.687], ["Ti", 0.901, 0.6596, 0.8212], ["O", 0.3272, 0.7, 0.6862], ["O", 0.8159, 0.6627, 0.9617], ["O", 0.9061, 0.822, 0.8011], ["O", 0.7515, 0.7276, 0.7437], ["Ti", 0.1521, 0.1294, 0.9336], ["Ga", 0.8413, 0.1385, 0.8908], ["O", 0.9628, 0.5479, 0.8468], ["Ti", 0.486, 0.3282, 0.9285], ["O", 0.3471, 0.1991, 0.6857], ["Ga", 0.1928, 0.6924, 0.9376], ["Ti", 0.0656, 0.0002, 0.8215], ["Ti", 0.16, 0.7138, 0.7128], ["Ti", 0.5518, 0.5734, 0.7293], ["O", 0.0136, 0.0138, 0.9625], ["O", 0.0251, 0.2598, 0.7416], ["O", 0.5168, 0.9965, 0.962], ["Ti", 0.0829, 0.1485, 0.7207], ["O", 0.8829, 0.3302, 0.9063], ["O", 0.1504, 0.3144, 0.9617], ["O", 0.8284, 0.1937, 0.9622], ["O", 0.0237, 0.188, 0.9091], ["O", 0.8288, 0.2001, 0.6866], ["Ga", 0.8088, 0.8852, 0.7751], ["Ti", 0.0198, 0.8092, 0.894], ["O", 0.0801, 0.5403, 0.7402], ["O", 0.3178, 0.8356, 0.7358], ["Ti", 0.5303, 0.8495, 0.9326], ["O", 0.1422, 0.987, 0.9092], ["O", 0.9343, 0.9846, 0.7413], ["Ti", 0.4111, 0.266, 0.7265], ["O", 0.6447, 0.3116, 0.6849], ["O", 0.5281, 0.2045, 0.9108], ["Ga", 0.0016, 0.3254, 0.941], ["O", 0.0613, 0.7942, 0.7385], ["Ti", 0.6461, 0.1764, 0.7125], ["O", 0.2072, 0.0179, 0.796], ["O", 0.6229, 0.4935, 0.9083], ["Ti", 0.0175, 0.4774, 0.878]]}, "structure_after_r2scan": {"lattice_angstrom": [[9.228, 5.328, 0.0], [-9.228, 5.328, 0.0], [0.0, 0.0, 42.342]], "sites_fractional": [["Si", 0.0012, 0.5014, 0.6466], ["Si", 0.1613, 0.832, 0.6461], ["Si", 0.0006, 0.9994, 0.6467], ["Si", 0.1616, 0.3306, 0.6478], ["Si", 0.3313, 0.6712, 0.6475], ["Si", 0.3308, 0.1716, 0.6478], ["Si", 0.5025, 0.4995, 0.6467], ["Si", 0.6586, 0.8278, 0.648], ["Si", 0.5011, 0.0016, 0.6464], ["Si", 0.6598, 0.3304, 0.6463], ["Si", 0.8295, 0.6694, 0.6468], ["Si", 0.8318, 0.1709, 0.6468], ["C", 0.1654, 0.6679, 0.6315], ["C", 0.3316, 0.0019, 0.634], ["C", 0.1642, 0.1672, 0.632], ["C", 0.3319, 0.5008, 0.6348], ["C", 0.4978, 0.8339, 0.6319], ["C", 0.4968, 0.3328, 0.6312], ["C", 0.6641, 0.6673, 0.6315], ["C", 0.83, 0.9991, 0.6347], ["C", 0.6654, 0.1674, 0.6313], ["C", 0.8309, 0.5002, 0.6339], ["C", 0.997, 0.8331, 0.6312], ["C", 0.999, 0.3343, 0.6318], ["Si", 0.1666, 0.6668, 0.5875], ["Si", 0.3331, 0.0006, 0.5883], ["Si", 0.1664, 0.1668, 0.5878], ["Si", 0.3329, 0.5001, 0.5886], ["Si", 0.4996, 0.8332, 0.5877], ["Si", 0.4991, 0.3329, 0.5874], ["Si", 0.6662, 0.6669, 0.5875], ["Si", 0.8324, 0.9995, 0.5886], ["Si", 0.6665, 0.1667, 0.5874], ["Si", 0.8329, 0.5, 0.5883], ["Si", 0.9993, 0.8331, 0.5873], ["Si", 0.9999, 0.3334, 0.5876], ["C", 0.1667, 0.5, 0.573], ["C", 0.3333, 0.8333, 0.573], ["C", 0.1667, 1.0, 0.573], ["C", 0.3333, 0.3333, 0.573], ["C", 0.5, 0.6667, 0.573], ["C", 0.5, 0.1667, 0.573], ["C", 0.6667, 0.5, 0.573], ["C", 0.8333, 0.8333, 0.573], ["C", 0.6667, 1.0, 0.573], ["C", 0.8333, 0.3333, 0.573], ["C", 0.0, 0.6667, 0.573], ["C", 0.0, 0.1667, 0.573], ["Si", 0.1667, 0.5, 0.5283], ["Si", 0.3333, 0.8333, 0.5283], ["Si", 0.1667, 1.0, 0.5283], ["Si", 0.3333, 0.3333, 0.5283], ["Si", 0.5, 0.6667, 0.5283], ["Si", 0.5, 0.1667, 0.5283], ["Si", 0.6667, 0.5, 0.5283], ["Si", 0.8333, 0.8333, 0.5283], ["Si", 0.6667, 1.0, 0.5283], ["Si", 0.8333, 0.3333, 0.5283], ["Si", 0.0, 0.6667, 0.5283], ["Si", 0.0, 0.1667, 0.5283], ["C", 0.1667, 0.6667, 0.5134], ["C", 0.3333, 0.0, 0.5134], ["C", 0.1667, 0.1667, 0.5134], ["C", 0.3333, 0.5, 0.5134], ["C", 0.5, 0.8333, 0.5134], ["C", 0.5, 0.3333, 0.5134], ["C", 0.6667, 0.6667, 0.5134], ["C", 0.8333, 0.0, 0.5134], ["C", 0.6667, 0.1667, 0.5134], ["C", 0.8333, 0.5, 0.5134], ["C", 0.0, 0.8333, 0.5134], ["C", 0.0, 0.3333, 0.5134], ["Si", 0.1667, 0.6667, 0.4688], ["Si", 0.3333, 0.0, 0.4688], ["Si", 0.1667, 0.1667, 0.4688], ["Si", 0.3333, 0.5, 0.4688], ["Si", 0.5, 0.8333, 0.4688], ["Si", 0.5, 0.3333, 0.4688], ["Si", 0.6667, 0.6667, 0.4688], ["Si", 0.8333, 0.0, 0.4688], ["Si", 0.6667, 0.1667, 0.4688], ["Si", 0.8333, 0.5, 0.4688], ["Si", 0.0, 0.8333, 0.4688], ["Si", 0.0, 0.3333, 0.4688], ["C", 1.0, 0.5, 0.4541], ["C", 0.1667, 0.8333, 0.4541], ["C", 0.0, 0.0, 0.4541], ["C", 0.1667, 0.3333, 0.4541], ["C", 0.3333, 0.6667, 0.4541], ["C", 0.3333, 0.1667, 0.4541], ["C", 0.5, 0.5, 0.4541], ["C", 0.6667, 0.8333, 0.4541], ["C", 0.5, 1.0, 0.4541], ["C", 0.6667, 0.3333, 0.4541], ["C", 0.8333, 0.6667, 0.4541], ["C", 0.8333, 0.1667, 0.4541], ["Si", 1.0, 0.5, 0.4094], ["Si", 0.1667, 0.8333, 0.4094], ["Si", 0.0, 0.0, 0.4094], ["Si", 0.1667, 0.3333, 0.4094], ["Si", 0.3333, 0.6667, 0.4094], ["Si", 0.3333, 0.1667, 0.4094], ["Si", 0.5, 0.5, 0.4094], ["Si", 0.6667, 0.8333, 0.4094], ["Si", 0.5, 1.0, 0.4094], ["Si", 0.6667, 0.3333, 0.4094], ["Si", 0.8333, 0.6667, 0.4094], ["Si", 0.8333, 0.1667, 0.4094], ["C", 0.1667, 0.6667, 0.3945], ["C", 0.3333, 0.0, 0.3945], ["C", 0.1667, 0.1667, 0.3945], ["C", 0.3333, 0.5, 0.3945], ["C", 0.5, 0.8333, 0.3945], ["C", 0.5, 0.3333, 0.3945], ["C", 0.6667, 0.6667, 0.3945], ["C", 0.8333, 0.0, 0.3945], ["C", 0.6667, 0.1667, 0.3945], ["C", 0.8333, 0.5, 0.3945], ["C", 0.0, 0.8333, 0.3945], ["C", 0.0, 0.3333, 0.3945], ["H", 0.1667, 0.6667, 0.3692], ["H", 0.3333, 0.0, 0.3692], ["H", 0.1667, 0.1667, 0.3692], ["H", 0.3333, 0.5, 0.3692], ["H", 0.5, 0.8333, 0.3692], ["H", 0.5, 0.3333, 0.3692], ["H", 0.6667, 0.6667, 0.3692], ["H", 0.8333, 0.0, 0.3692], ["H", 0.6667, 0.1667, 0.3692], ["H", 0.8333, 0.5, 0.3692], ["H", 0.0, 0.8333, 0.3692], ["H", 0.0, 0.3333, 0.3692], ["Si", 0.0061, 0.4986, 0.0004], ["Si", 0.1661, 0.8313, 0.9996], ["Si", 0.0039, 0.9999, 0.001], ["Si", 0.1685, 0.3304, 0.0006], ["Si", 0.3381, 0.6694, 0.9996], ["Si", 0.3343, 0.1682, 0.0], ["Si", 0.5054, 0.4993, 0.9987], ["Si", 0.6686, 0.8296, 0.0004], ["Si", 0.5028, 0.998, 0.0008], ["Si", 0.6655, 0.3317, 0.0007], ["Si", 0.8342, 0.6657, 0.0001], ["Si", 0.833, 0.1687, 0.0014], ["C", 0.17, 0.6665, 0.0149], ["C", 0.3349, 0.9997, 0.0136], ["C", 0.1691, 0.1664, 0.0159], ["C", 0.3365, 0.5005, 0.0131], ["C", 0.503, 0.8325, 0.0152], ["C", 0.5007, 0.333, 0.0152], ["C", 0.6682, 0.6651, 0.0154], ["C", 0.8345, 0.0003, 0.0139], ["C", 0.6663, 0.1658, 0.0157], ["C", 0.8368, 0.4984, 0.0137], ["C", 0.0009, 0.8319, 0.015], ["C", 0.0023, 0.332, 0.0155], ["Si", 0.1672, 0.6665, 0.0594], ["Si", 0.3335, 0.0001, 0.059], ["Si", 0.1673, 0.1667, 0.0598], ["Si", 0.3342, 0.5002, 0.0587], ["Si", 0.5003, 0.8328, 0.0596], ["Si", 0.4998, 0.3334, 0.0594], ["Si", 0.6666, 0.6661, 0.0595], ["Si", 0.8334, 0.9999, 0.0592], ["Si", 0.6663, 0.1664, 0.0599], ["Si", 0.8341, 0.4998, 0.059], ["Si", 0.0001, 0.8329, 0.0594], ["Si", 0.0004, 0.3331, 0.0598], ["C", 0.1667, 0.5, 0.0742], ["C", 0.3333, 0.8333, 0.0742], ["C", 0.1667, 1.0, 0.0742], ["C", 0.3333, 0.3333, 0.0742], ["C", 0.5, 0.6667, 0.0742], ["C", 0.5, 0.1667, 0.0742], ["C", 0.6667, 0.5, 0.0742], ["C", 0.8333, 0.8333, 0.0742], ["C", 0.6667, 1.0, 0.0742], ["C", 0.8333, 0.3333, 0.0742], ["C", 0.0, 0.6667, 0.0742], ["C", 0.0, 0.1667, 0.0742], ["Si", 0.1667, 0.5, 0.1189], ["Si", 0.3333, 0.8333, 0.1189], ["Si", 0.1667, 1.0, 0.1189], ["Si", 0.3333, 0.3333, 0.1189], ["Si", 0.5, 0.6667, 0.1189], ["Si", 0.5, 0.1667, 0.1189], ["Si", 0.6667, 0.5, 0.1189], ["Si", 0.8333, 0.8333, 0.1189], ["Si", 0.6667, 1.0, 0.1189], ["Si", 0.8333, 0.3333, 0.1189], ["Si", 0.0, 0.6667, 0.1189], ["Si", 0.0, 0.1667, 0.1189], ["C", 0.1667, 0.6667, 0.1338], ["C", 0.3333, 0.0, 0.1338], ["C", 0.1667, 0.1667, 0.1338], ["C", 0.3333, 0.5, 0.1338], ["C", 0.5, 0.8333, 0.1338], ["C", 0.5, 0.3333, 0.1338], ["C", 0.6667, 0.6667, 0.1338], ["C", 0.8333, 0.0, 0.1338], ["C", 0.6667, 0.1667, 0.1338], ["C", 0.8333, 0.5, 0.1338], ["C", 0.0, 0.8333, 0.1338], ["C", 0.0, 0.3333, 0.1338], ["Si", 0.1667, 0.6667, 0.1784], ["Si", 0.3333, 0.0, 0.1784], ["Si", 0.1667, 0.1667, 0.1784], ["Si", 0.3333, 0.5, 0.1784], ["Si", 0.5, 0.8333, 0.1784], ["Si", 0.5, 0.3333, 0.1784], ["Si", 0.6667, 0.6667, 0.1784], ["Si", 0.8333, 0.0, 0.1784], ["Si", 0.6667, 0.1667, 0.1784], ["Si", 0.8333, 0.5, 0.1784], ["Si", 0.0, 0.8333, 0.1784], ["Si", 0.0, 0.3333, 0.1784], ["C", 1.0, 0.5, 0.1931], ["C", 0.1667, 0.8333, 0.1931], ["C", 0.0, 0.0, 0.1931], ["C", 0.1667, 0.3333, 0.1931], ["C", 0.3333, 0.6667, 0.1931], ["C", 0.3333, 0.1667, 0.1931], ["C", 0.5, 0.5, 0.1931], ["C", 0.6667, 0.8333, 0.1931], ["C", 0.5, 1.0, 0.1931], ["C", 0.6667, 0.3333, 0.1931], ["C", 0.8333, 0.6667, 0.1931], ["C", 0.8333, 0.1667, 0.1931], ["Si", 1.0, 0.5, 0.2379], ["Si", 0.1667, 0.8333, 0.2379], ["Si", 0.0, 0.0, 0.2379], ["Si", 0.1667, 0.3333, 0.2379], ["Si", 0.3333, 0.6667, 0.2379], ["Si", 0.3333, 0.1667, 0.2379], ["Si", 0.5, 0.5, 0.2379], ["Si", 0.6667, 0.8333, 0.2379], ["Si", 0.5, 1.0, 0.2379], ["Si", 0.6667, 0.3333, 0.2379], ["Si", 0.8333, 0.6667, 0.2379], ["Si", 0.8333, 0.1667, 0.2379], ["C", 0.1667, 0.6667, 0.2528], ["C", 0.3333, 0.0, 0.2528], ["C", 0.1667, 0.1667, 0.2528], ["C", 0.3333, 0.5, 0.2528], ["C", 0.5, 0.8333, 0.2528], ["C", 0.5, 0.3333, 0.2528], ["C", 0.6667, 0.6667, 0.2528], ["C", 0.8333, 0.0, 0.2528], ["C", 0.6667, 0.1667, 0.2528], ["C", 0.8333, 0.5, 0.2528], ["C", 0.0, 0.8333, 0.2528], ["C", 0.0, 0.3333, 0.2528], ["H", 0.1667, 0.6667, 0.278], ["H", 0.3333, 0.0, 0.278], ["H", 0.1667, 0.1667, 0.278], ["H", 0.3333, 0.5, 0.278], ["H", 0.5, 0.8333, 0.278], ["H", 0.5, 0.3333, 0.278], ["H", 0.6667, 0.6667, 0.278], ["H", 0.8333, 0.0, 0.278], ["H", 0.6667, 0.1667, 0.278], ["H", 0.8333, 0.5, 0.278], ["H", 0.0, 0.8333, 0.278], ["H", 0.0, 0.3333, 0.278], ["O", 0.4024, 0.8068, 0.9018], ["O", 0.5224, 0.4963, 0.9603], ["O", 0.0684, 0.8291, 0.8509], ["O", 0.8257, 0.3152, 0.7353], ["O", 0.0775, 0.364, 0.7976], ["O", 0.5227, 0.006, 0.6851], ["O", 0.035, 0.4959, 0.9612], ["O", 0.6982, 0.4987, 0.7358], ["O", 0.0044, 0.0663, 0.8001], ["Ti", 0.3048, 0.8809, 0.7798], ["O", 0.0243, 0.5067, 0.6851], ["O", 0.0935, 0.6521, 0.9031], ["O", 0.7766, 0.5723, 0.8389], ["O", 0.5279, 0.4956, 0.6847], ["Ti", 0.4324, 0.6797, 0.879], ["Ti", 0.7344, 0.3961, 0.7634], ["Ti", 0.2527, 0.315, 0.8683], ["O", 0.1603, 0.8177, 0.9614], ["O", 0.5778, 0.7198, 0.9078], ["O", 0.7146, 0.8902, 0.7883], ["O", 0.3469, 0.6927, 0.9601], ["O", 0.2572, 0.5125, 0.8867], ["O", 0.6596, 0.8143, 0.9616], ["O", 0.3031, 0.2312, 0.7418], ["O", 0.8308, 0.0729, 0.8507], ["Ti", 0.5154, 0.7241, 0.7966], ["O", 0.4246, 0.4248, 0.8494], ["O", 0.6067, 0.3534, 0.7972], ["Ti", 0.591, 0.475, 0.8237], ["O", 0.3262, 0.6109, 0.7868], ["O", 0.0188, 0.9947, 0.6852], ["O", 0.1375, 0.8142, 0.6846], ["O", 0.073, 0.3163, 0.855], ["O", 0.478, 0.9113, 0.794], ["Ga", 0.6657, 0.0295, 0.7798], ["O", 0.1646, 0.7249, 0.7982], ["O", 0.3291, 0.1805, 0.9611], ["O", 0.825, 0.6888, 0.6851], ["Ti", 0.9961, 0.3316, 0.7151], ["Ti", 0.9748, 0.821, 0.7135], ["O", 0.3155, 0.2848, 0.9077], ["Ti", 0.9437, 0.1889, 0.8182], ["O", 0.472, 0.4865, 0.7385], ["O", 0.5907, 0.6045, 0.7976], ["O", 0.632, 0.015, 0.7366], ["O", 0.6859, 0.0318, 0.9138], ["Ga", 0.6535, 0.1676, 0.9381], ["O", 0.7973, 0.1963, 0.7967], ["O", 0.5548, 0.2209, 0.7406], ["O", 0.9093, 0.5161, 0.7856], ["Ti", 0.1321, 0.5331, 0.7829], ["O", 0.5326, 0.7354, 0.7423], ["O", 0.8622, 0.7579, 0.9035], ["O", 0.493, 0.735, 0.8399], ["O", 0.6483, 0.3159, 0.9622], ["Ti", 0.4969, 0.8381, 0.7149], ["O", 0.185, 0.1395, 0.8496], ["Ti", 0.7015, 0.6535, 0.9301], ["O", 0.6258, 0.7995, 0.6866], ["O", 0.1385, 0.3107, 0.6865], ["Ti", 0.9488, 0.6477, 0.8188], ["O", 0.33, 0.6971, 0.6863], ["O", 0.8231, 0.6611, 0.962], ["O", 0.956, 0.8098, 0.7993], ["O", 0.8067, 0.7847, 0.7378], ["Ti", 0.1532, 0.1201, 0.9331], ["Ga", 0.8577, 0.1289, 0.8903], ["O", 0.0241, 0.5441, 0.8437], ["Ti", 0.494, 0.3252, 0.9292], ["O", 0.3264, 0.1931, 0.6863], ["Ga", 0.1775, 0.6761, 0.942], ["Ti", 0.1146, 0.988, 0.8215], ["Ti", 0.1542, 0.6761, 0.7132], ["Ti", 0.6265, 0.6374, 0.72], ["O", 0.0207, 0.0068, 0.9629], ["O", 0.0167, 0.2025, 0.7371], ["O", 0.5231, 0.9953, 0.9618], ["Ti", 0.1457, 0.1519, 0.7181], ["O", 0.9132, 0.3296, 0.9034], ["O", 0.1563, 0.3147, 0.9618], ["O", 0.8296, 0.1934, 0.9626], ["O", 0.0209, 0.1662, 0.9132], ["O", 0.8322, 0.1957, 0.6854], ["Ga", 0.8852, 0.901, 0.7735], ["Ti", 0.0411, 0.7999, 0.8937], ["O", 0.1214, 0.5083, 0.7384], ["O", 0.3214, 0.8231, 0.737], ["Ti", 0.5441, 0.8563, 0.9325], ["O", 0.1516, 0.9799, 0.909], ["O", 0.0622, 0.9778, 0.7419], ["Ti", 0.4754, 0.3328, 0.7193], ["O", 0.6325, 0.3057, 0.6845], ["O", 0.5355, 0.1999, 0.9115], ["Ga", 0.0033, 0.3126, 0.9411], ["O", 0.0288, 0.7055, 0.7354], ["Ti", 0.66, 0.1784, 0.712], ["O", 0.2636, 0.014, 0.797], ["O", 0.6306, 0.4887, 0.9084], ["Ti", 0.0636, 0.4694, 0.8757]]}, "definitions": "The barrier for holes is the channel's valence edge less the insulator's, and that for electrons is the insulator's conduction edge less the channel's. By our own rule, the glass's valence edge passes over one filled level for every 20 anions, which in oxides usually puts it 0.2 to 0.7 eV under the highest, and with nitrogen can put it further. Its conduction edge passes over up to as many empty levels that are spread over fewer than ten atoms.", "run_times": ["r²SCAN and HSE06 on the channel's crystal (8 atoms): 8 s on 16 vCPUs (Intel Xeon).", "melt, quench and vibrations of the glass with PET-MAD, 6 runs (116 atoms): 2,723 to 2,980 s each on 4 vCPUs (AMD EPYC).", "r²SCAN relaxation of the glass in the DFT code, 6 runs (116 atoms): 163 to 1,344 s each on 16 vCPUs (AMD EPYC).", "levels of the glass in the DFT code, once with HSE06 and twice with dielectric-dependent PBE0, 6 runs (116 atoms): 419 to 991 s each on 16 vCPUs (AMD EPYC, Intel Xeon).", "melt and quench of the insulator on the channel with PET-MAD, 10 runs (267 atoms): 665 to 1,457 s each on 16 vCPUs (AMD EPYC, Intel Xeon).", "r²SCAN relaxation of the stack in the DFT code, 10 runs (363 atoms): 190 to 359 s each on 16 vCPUs (AMD EPYC, Intel Xeon)."]}